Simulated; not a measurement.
{"material": "amorphous Sb₂₀Si₁₆Se₆₄", "nominal_atomic_percent": {"Sb": 20.0, "Se": 64.0, "Si": 16.0}, "how_its_cells_were_made": "A learned potential (a NEP) cooled 6 melts of about 100 atoms (starting temperature 1200 K) at 0.7 K/ps, under 0.3 GPa, and another, PET-MAD, annealed them. VASP, in r²SCAN+rVV10 without spin, then relaxed each glass's atoms and volume at 0 K. The melts were cooled under a load, which was chosen to bring six trial glasses near their measured densities. So fast a quench leaves more disorder than a real glass has, and the composition may really crystallise or unmix.", "cell": "Number 5 of 6. One cell's values scatter about the glass's.", "atoms_in_the_cell": {"Sb": 20, "Se": 64, "Si": 16}, "structure": {"method": "A learned potential's quench, last relaxed in r²SCAN+rVV10 by our DFT code.", "cubic_cell_side_angstrom": 14.588, "positions_angstrom": {"Sb": [[11.57, 9.66, 14.11], [7.89, 13.1, 4.4], [0.06, 6.27, 10.87], [4.03, 5.67, 8.07], [10.67, 13.04, 1.4], [5.01, 12.07, 8.01], [1.11, 8.49, 13.75], [8.11, 3.83, 1.88], [11.73, 12.01, 11.46], [11.98, 0.93, 12.98], [2.7, 2.9, 4.28], [2.34, 13.05, 3.27], [0.63, 3.53, 8.34], [1.27, 5.95, 2.69], [12.86, 14.19, 8.41], [1.37, 10.55, 6.06], [8.27, 3.01, 6.67], [3.69, 2.17, 13.3], [4.41, 7.82, 4.1], [13.77, 1.04, 1.69]], "Se": [[0.37, 2.1, 5.18], [5.29, 5.35, 13.14], [9.49, 7.31, 3.78], [2.25, 5.3, 5.1], [10.23, 3.28, 4.92], [7.75, 6.67, 0.57], [12.12, 11.53, 8.81], [2.84, 10.59, 3.71], [13.2, 5.76, 2.86], [11.51, 10.1, 5.47], [3.47, 9.24, 7.02], [4.65, 13.88, 2.47], [6.12, 6.08, 5.03], [11.33, 1.95, 1.81], [13.19, 13.2, 0.78], [8.42, 3.25, 13.96], [14.17, 8.86, 11.71], [9.48, 9.55, 12.41], [1.78, 3.53, 1.91], [10.08, 12.85, 9.75], [3.51, 11.86, 14.01], [4.74, 8.96, 12.33], [8.02, 1.24, 2.44], [12.64, 3.1, 8.0], [11.98, 6.85, 6.74], [3.51, 1.18, 10.86], [6.99, 10.56, 0.47], [6.34, 10.1, 9.06], [14.13, 9.74, 8.22], [6.68, 2.98, 10.64], [3.35, 11.85, 10.06], [0.06, 3.16, 10.9], [14.17, 9.1, 1.24], [8.18, 12.09, 6.79], [6.37, 9.52, 4.13], [5.7, 0.63, 13.93], [2.11, 0.4, 14.42], [6.16, 14.13, 9.17], [10.44, 10.49, 1.73], [0.23, 8.53, 4.91], [10.83, 2.41, 11.2], [9.4, 4.62, 8.42], [9.25, 1.03, 8.0], [10.33, 14.05, 4.67], [5.5, 3.96, 1.98], [6.72, 12.15, 11.97], [6.5, 0.38, 5.54], [4.13, 7.47, 1.42], [12.13, 5.8, 10.8], [13.48, 14.04, 11.37], [8.53, 8.34, 6.99], [2.98, 8.37, 9.17], [11.28, 7.12, 14.56], [9.67, 13.14, 13.53], [13.82, 2.39, 14.04], [0.85, 0.18, 8.51], [3.22, 4.77, 10.37], [0.37, 5.99, 14.24], [0.46, 6.16, 8.28], [13.52, 13.45, 5.79], [2.83, 13.9, 5.68], [8.73, 6.03, 11.52], [4.57, 3.03, 7.58], [6.24, 6.56, 9.13]], "Si": [[0.76, 0.09, 6.22], [7.61, 4.92, 9.83], [9.97, 1.44, 3.6], [7.59, 5.26, 13.32], [13.13, 8.79, 6.42], [5.58, 5.88, 0.76], [12.5, 3.61, 10.24], [13.3, 6.97, 0.97], [5.47, 10.91, 13.38], [7.56, 14.22, 7.43], [8.33, 11.27, 13.33], [4.43, 9.88, 10.25], [10.4, 8.13, 5.72], [4.5, 2.95, 9.85], [4.08, 13.93, 0.27], [7.61, 7.82, 4.99]]}}, "density": {"method": "The volume that VASP's r²SCAN+rVV10 gave after the learned potential's quench.", "known_error": "It was about 4% under the measured density in 32 chalcogenide glasses and films.", "g_per_cm3": 4.25}, "thermal_conductivity": {"method": "Calculated by the harmonic theory of Allen and Feldman, in r²SCAN+rVV10 without spin, by our plane-wave PAW DFT code. That relaxed the cell's atoms again at its volume, to 0.003 eV/Å, and found its force constants by perturbation theory, at 300 eV and Γ. They were interpolated to 4×4×4 wavevectors, with the long-ranged forces of the Born charges. A mode's diffusivity sums its couplings to the others by the heat flux, and we gave that sum's delta function a Gaussian's standard deviation of 0.42 meV, which is four spacings of the lower half of the modes. The modes have Bose–Einstein statistics, and the structure is frozen at every temperature. Anharmonicity, the long free paths of sound waves, any electrons' heat and a film's interfaces are left out.", "known_error": "It usually reads low, and it failed its check on changes. For about 35 chalcogenide glasses and films at room temperature, it gave a median of about 0.75 of the measured value, and 0.6 to 1.15 for eight in ten. Most bulk selenides read about 0.7, as did Ge₂Sb₂Te₅, the best-measured film, while one laboratory's films and two Te-rich glasses mostly read high. It followed the changes among bulk Ge–Ga–Se glasses, but among like tellurides it did worse than assuming none. Other temperatures are unchecked, and many such glasses soften or crystallise below 600 K.", "at_300_k_w_per_m_k": 0.137, "along_x_y_and_z_at_300_k_w_per_m_k": [0.13, 0.124, 0.158], "by_temperature_w_per_m_k": {"100 K": 0.122, "150 K": 0.13, "200 K": 0.134, "250 K": 0.136, "300 K": 0.137, "400 K": 0.139, "500 K": 0.14, "600 K": 0.14}}, "dielectric_response": {"method": "Perturbation theory in r²SCAN+rVV10 by our DFT code, on one shifted k-point, with the ions' part from the harmonic modes at Γ. One soft mode can dominate that part in a cell.", "known_error": "These weren't checked against measurements, and defect levels in a quenched cell's gap can inflate them. In 99 chalcogenide cells the electronic constant was a median 6% above that of a method in VASP, and the static one 9%.", "electronic_dielectric_constant": 6.55, "static_dielectric_constant": 12.5, "mean_born_charges_e": {"Sb": 2.69, "Se": -1.42, "Si": 2.33}}, "run_times": ["r²SCAN+rVV10 relaxation, perturbation theory with a field and Allen–Feldman sums in our DFT code (100 atoms): 891 s on 16 vCPUs (AMD EPYC)."]}